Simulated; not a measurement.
{"formula": "BiSnIrO6", "space_group": "P-31c", "property": "relaxed structure and formation energy", "method": {"name": "r²SCAN", "program": "The DFT code, and the DFT code for spin–orbit coupling, in r²SCAN's locally collinear form", "known_error": "On oxides and halides in our tests, it missed measured formation enthalpies by 0.07 eV per atom and volumes by 1% on average. Its competing phases and elements may have used one too. Put on one zero, their energies agreed within 0.13 meV per atom in nine of ten, but about one magnetic run in fifty ended in another state."}, "notes": ["A learned potential took the relaxation's first steps, and DFT finished it. No distortion of lower symmetry was looked for, except any that an order of spins or orbitals brings, so the crystal may be unstable against one.", "The values with spin–orbit coupling rest on a further run, with no atom moved and the spins started along c. All the others leave it out. In our tests on four compounds of Pb, formation energies lay 0.12 eV per atom below measured enthalpies on average without the coupling, and 0.03 below with it.", "The hull is built from a list of measured and predicted phases of these elements, in the same method. Most of those were relaxed by a learned potential and then loosely by DFT, which in a few left the potential's cell as it was.", "In our tests the cohesive energies of 22 transition metals missed by 0.4 eV per atom on average, and a compound carries its elements' errors in proportion.", "Without spin–orbit coupling, which lowers free atoms of Tl, Pb, Bi and Po, the cohesive energy is too high.", "The states at the Fermi level are averaged over about 0.1 eV.", "Our list of phases has no other structure of this formula, so none was compared.", "Without a U, r²SCAN can turn an insulating oxide or halide with moments into a metal.", "The magnetic orders were compared without spin–orbit coupling, which is strong on Ir, and can change which is lowest.", "r²SCAN can give a metal moments that are too large, or that the real one lacks, and can choose the wrong order."], "structure": {"cell": {"a": 5.34, "c": 9.727}, "sites": [["Bi", "2b", 0, 0, 0], ["Sn", "2c", "1/3", "2/3", 0.25], ["Ir", "2d", "2/3", "1/3", 0.25], ["O", "12i", 0.0148, 0.3715, 0.6389]], "relaxed_in": "r²SCAN", "before_relaxation": {"source": "a calculated one from the Alexandria database", "space_group": "P-31c", "cell": {"a": 5.411, "c": 9.761}, "sites": [["Bi", "2b", 0, 0, 0], ["Sn", "2c", "1/3", "2/3", 0.25], ["Ir", "2d", "2/3", "1/3", 0.25], ["O", "12i", 0.0161, 0.3719, 0.6377]]}}, "values": {"formation_energy_eV_per_atom": -1.246, "energy_above_hull_meV_per_atom": 72, "cohesive_energy_eV_per_atom": 4.55, "band_gap_eV": 0.0, "states_at_fermi_level_per_eV_per_atom": 0.34, "unenhanced_sommerfeld_coefficient_mJ_per_K2_per_mol_of_atoms": 0.8, "density_g_per_cm3": 8.51, "volume_Å3_per_atom": 13.35, "magnetic_order": "ferromagnetic", "kind_of_order_is_decided_in_this_method": true, "net_moment_μB_per_formula_unit": 2.0, "formation_energy_with_spin_orbit_eV_per_atom": -1.203, "band_gap_with_spin_orbit_eV": 0.0, "states_at_fermi_level_with_spin_orbit_per_eV_per_atom": 0.29, "dimensions_of_bonding": 3, "is_polar": false, "nearest_neighbours_Å": {"Ir–O": 1.97, "Sn–O": 2.07, "Bi–O": 2.37}, "neighbours": {"Bi": "6 O at 2.37 Å [BiO₆ octahedron]", "Sn": "6 O at 2.07 Å [SnO₆ octahedron, angles 78 to 95°]", "Ir": "6 O at 1.97 Å [IrO₆ octahedron, angles 83 to 93°]", "O": "1 Ir at 1.97 Å, 1 Sn at 2.07 Å (Ir–O–Sn 100°) and 1 Bi at 2.37 Å"}, "shortest_distances_of_other_pairs_Å": {"Sn–Ir": 3.08, "Bi–Sn": 3.93, "Bi–Ir": 3.93}, "lowest_mixture_of_other_formulas": [{"formula": "Bi3Ir3O11", "space_group": "Pn-3", "share_of_atoms": 0.63, "formation_energy_eV_per_atom": -1.102, "structure_is_from": "the Materials Project"}, {"formula": "SnO2", "space_group": "P4_2/mnm", "share_of_atoms": 0.333, "formation_energy_eV_per_atom": -1.869, "structure_is_from": "the Materials Project"}, {"formula": "O2", "space_group": "C2/m", "share_of_atoms": 0.037, "formation_energy_eV_per_atom": -0.028, "structure_is_from": "the Materials Project"}], "energy_above_that_mixture_meV_per_atom": 72}, "notes_on_the_results": {"notes": ["Through its 6 O, Bi shares corners with 6 Sn and 6 Ir. Through its 6 O, Sn shares edges with 3 Ir, and corners with 6 Bi. Through its 6 O, Ir shares edges with 3 Sn, and corners with 6 Bi.", "The formation energy is relative to rhombohedral Bi, grey Sn, fcc Ir and O₂ molecules.", "The run with the coupling was started afresh, and also from larger moments. The starts ended within 0.1 meV per atom of each other, and the first is given.", "With spin–orbit coupling, Ir's spin density can point many ways within each atom, and r²SCAN has no unique form for that. The run with it takes the locally collinear form, which follows the spin's direction at each point. The gap and Ir's spin can depend strongly on that choice, and on the code. The projected form, which is the DFT code's default and takes only the spin along one axis, tends to give narrower gaps, and the multicollinear form wider ones. None is known to be the most accurate. We haven't tested this form's energies or densities of states against another code."]}, "run_times": {"relaxation_and_ground_state": ["The learned potential PET-MAD, first guess at the structure, which DFT may not use (18 atoms): 13 s on 4 vCPUs (AMD EPYC).", "r²SCAN single point, 5 runs (18 atoms): from 11 s (144 k-points, light settings) to 32 s (144 k-points, spin-polarised, light settings) on 4 vCPUs (AMD EPYC), summing to 83 s.", "r²SCAN single point, 10 runs (spin-polarised): from 9 s (18 atoms, 75 k-points, light settings) to 1.7 min (36 atoms, 300 k-points) on 16 vCPUs (AMD EPYC), summing to 4.7 min.", "r²SCAN relaxation, 4 runs (spin-polarised): from 20 s (18 atoms, 196 k-points, 6 steps) to 79 s (36 atoms, 90 k-points, 8 steps) on 16 vCPUs (AMD EPYC), summing to 2.8 min.", "r²SCAN single point with band energies, 2 runs (18 atoms, 360 k-points, spin-polarised): 37 s (bands at 33 k-points) and 52 s (bands at 242 k-points) on 16 vCPUs (AMD EPYC).", "r²SCAN single point (18 atoms, 75 k-points, with the density of states on a finer mesh, spin-polarised): 3.4 min on 4 vCPUs (Intel Xeon).", "r²SCAN+SOC single point, 2 runs (18 atoms, 75 k-points, with the density of states on a finer mesh): 23 min each on 4 vCPUs (Intel Xeon).", "Together these used 5.8 vCPU-hours."]}}